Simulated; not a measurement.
{"material": "amorphous Si₈₀Ti₂₀ oxide", "nominal_atomic_percent": {"O": 66.67, "Si": 26.67, "Ti": 6.67}, "how_its_cells_were_made": "The learned potential PET-MAD-S 1.6 cooled 6 melts of about 102 atoms (starting temperature 4100 to 4500 K) at 90 to 99 K/ps, with its pressure corrected to DFT's, to 45% of their starting temperature, and then to 300 K in a few ps. VASP, in r²SCAN+rVV10 without spin, then relaxed each glass's atoms and volume at 0 K. Springs kept the hot anions from pairing. So fast a quench leaves more disorder than a real glass has, and the composition may really crystallise or unmix.", "cell": "Number 5 of 6. One cell's values scatter about the glass's.", "atoms_in_the_cell": {"O": 68, "Si": 27, "Ti": 7}, "structure": {"method": "A learned potential's quench, last relaxed in r²SCAN+rVV10 by our DFT code.", "cubic_cell_side_angstrom": 11.339, "positions_angstrom": {"O": [[10.79, 10.7, 4.59], [2.06, 2.3, 0.08], [6.61, 10.77, 0.25], [3.1, 1.23, 9.45], [8.39, 3.4, 4.03], [10.79, 3.94, 1.96], [4.79, 1.25, 0.34], [2.42, 5.44, 5.56], [6.24, 2.05, 4.84], [4.35, 1.54, 6.7], [4.25, 9.7, 4.43], [9.4, 4.75, 7.62], [4.9, 6.34, 9.86], [10.44, 10.34, 0.27], [8.26, 9.15, 1.21], [7.61, 10.09, 7.43], [10.88, 6.55, 6.61], [6.37, 4.56, 2.88], [11.03, 6.27, 3.6], [4.14, 10.02, 0.09], [5.15, 7.38, 3.71], [1.64, 10.97, 11.14], [10.99, 6.43, 1.08], [8.3, 9.57, 9.95], [3.35, 5.54, 3.15], [10.41, 8.82, 2.41], [0.74, 4.53, 7.87], [1.15, 8.75, 0.71], [9.36, 11.27, 2.51], [8.67, 0.98, 4.89], [9.96, 2.32, 8.04], [10.87, 1.81, 3.74], [7.87, 3.52, 9.29], [2.07, 11.03, 5.18], [1.97, 6.9, 7.72], [1.01, 8.49, 3.96], [0.39, 0.65, 6.99], [4.43, 3.74, 1.18], [7.84, 2.85, 6.65], [4.05, 5.39, 7.61], [2.69, 10.68, 2.59], [9.76, 11.13, 8.49], [0.42, 9.3, 9.46], [4.07, 3.52, 4.85], [1.65, 3.66, 3.79], [4.97, 10.16, 7.19], [6.8, 4.4, 0.23], [3.2, 7.92, 1.99], [6.29, 8.53, 5.74], [4.49, 3.69, 9.7], [8.18, 5.91, 4.6], [8.7, 5.4, 2.15], [6.38, 8.16, 10.96], [0.57, 9.35, 6.48], [2.51, 10.65, 7.8], [2.48, 5.3, 9.76], [0.36, 1.21, 9.59], [7.52, 6.12, 9.71], [9.62, 8.53, 8.01], [9.38, 4.76, 11.08], [6.24, 8.02, 8.32], [9.88, 8.34, 5.04], [4.02, 1.0, 4.11], [3.86, 7.61, 6.02], [10.72, 4.33, 5.4], [5.36, 11.34, 9.39], [0.08, 6.65, 9.31], [5.15, 6.23, 1.35]], "Si": [[5.71, 4.7, 1.39], [10.83, 4.93, 6.9], [6.27, 7.16, 9.69], [8.8, 9.86, 8.47], [3.26, 10.93, 4.1], [9.91, 0.53, 3.93], [2.92, 4.51, 4.32], [4.04, 5.14, 9.23], [7.9, 4.71, 10.42], [10.8, 0.99, 8.27], [1.31, 5.76, 8.78], [11.25, 9.19, 4.9], [5.19, 11.21, 10.97], [4.21, 6.77, 2.55], [7.36, 9.4, 11.24], [9.59, 9.95, 1.61], [10.0, 5.14, 1.2], [0.48, 9.81, 10.98], [3.13, 6.35, 6.68], [4.66, 2.03, 5.18], [1.77, 1.11, 10.35], [6.26, 9.21, 7.21], [4.89, 8.33, 4.98], [8.71, 3.32, 7.92], [7.79, 2.32, 5.11], [1.43, 10.8, 6.64], [7.87, 4.84, 3.42]], "Ti": [[0.35, 7.61, 2.34], [9.89, 6.56, 4.92], [3.85, 2.69, 11.15], [4.12, 0.25, 8.01], [2.85, 9.56, 1.22], [11.32, 8.07, 8.13], [11.21, 3.57, 3.69]]}}, "density": {"method": "The volume that VASP's r²SCAN+rVV10 gave after the learned potential's quench.", "known_error": "It was 4% from the measured density (root mean square) in 45 oxide glasses and dense films.", "g_per_cm3": 2.48}, "thermal_conductivity": {"method": "Calculated by the harmonic theory of Allen and Feldman, in r²SCAN+rVV10 without spin, by our plane-wave PAW DFT code. That relaxed the cell's atoms again at its volume, to 0.003 eV/Å, and found its force constants by perturbation theory, at 500 eV and Γ. They were interpolated to 4×4×4 wavevectors, with the long-ranged forces of the Born charges. A mode's diffusivity sums its couplings to the others by the heat flux, and we gave that sum's delta function a Gaussian's standard deviation of 1.4 meV, which is four spacings of the lower half of the modes. The modes have Bose–Einstein statistics, and the structure is frozen at every temperature. Anharmonicity, the long free paths of sound waves, any electrons' heat and a film's interfaces are left out.", "known_error": "It usually reads low, and it failed its check on films. For about 55 bulk oxide glasses at room temperature, it gave a median 0.8 of the measured value, and 0.65 to 1.1 for eight in ten. About a quarter of those were measured as diffusivities, which we multiplied by our own heat capacities. For 19 oxide and nitride films the median was 0.8 too, but that range was 0.5 to 1.6, and it predicted the changes between one laboratory's films no better than assuming none. In–Zn and In–Ga–Zn oxides read 0.45 to 0.75, and no oxide of Hf or Zr could be checked. Other temperatures are nearly unchecked, and the cold values can be much lower still, as Si₃N₄'s was at 100 K.", "at_300_k_w_per_m_k": 0.948, "along_x_y_and_z_at_300_k_w_per_m_k": [0.97, 0.999, 0.875], "by_temperature_w_per_m_k": {"100 K": 0.496, "150 K": 0.676, "200 K": 0.797, "250 K": 0.884, "300 K": 0.948, "400 K": 1.04, "500 K": 1.09, "600 K": 1.13}}, "dielectric_response": {"method": "Perturbation theory in r²SCAN+rVV10 by our DFT code, on a shifted 2×2×2 mesh, with the ions' part from the harmonic modes at Γ. One soft mode can dominate that part in a cell.", "known_error": "These weren't themselves checked against measurements. In 356 oxide cells both constants were a median 2% above those of a method in VASP, whose static constant erred by about 25% against measured oxides. That one was 1.6 to 1.8 times too high for five of nine films with much La or Zr, and only 0.4 to 0.6 of the four highest measured constants, those of Nb₂O₅, SrTa₂O₆, LaLuO₃ and a bismuth borate.", "electronic_dielectric_constant": 2.55, "static_dielectric_constant": 5.62, "mean_born_charges_e": {"O": -1.77, "Si": 3.44, "Ti": 3.92}}, "run_times": ["r²SCAN+rVV10 relaxation, perturbation theory with a field and Allen–Feldman sums in our DFT code (102 atoms): 503 s on 16 vCPUs (AMD EPYC)."]}